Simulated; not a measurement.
{"formula": "Cu3Sn", "space_group": "Cmcm", "property": "dilute substitutional solute", "of": {"solute": "Ge"}, "method": {"name": "r²SCAN supercell, relaxed in a fixed cell and corrected for its strain", "program": "dft", "known_error": "In pure non-magnetic metals, plain r²SCAN missed 22 measured heats of solution by 0.13 eV on average and up to 0.5, 32 changes of volume by 0.6 Å³ and up to 3.8, with transition metals' the worst, and 18 bindings with a vacancy by 0.07 eV and up to 0.2, and all three heats at saturation were 0.3 to 0.7 eV too high; no compound was checked."}, "notes": ["No site between the atoms was calculated. Each relaxation kept its starting symmetry, so a lower form with less would have been missed. Zero-point motion and the entropy of vibrations are left out.", "An element's sites are numbered in the order in which the structure lists them.", "The values leave out spin–orbit coupling.", "The remaining notes are on the crystal's structure and ground state.", "r²SCAN puts grey tin, the reference for Sn, about 0.1 eV per atom too far below white tin, the metal (against the real difference in Mehl et al., arXiv:2010.07168). So a metal's formation energy can be about 0.1 eV too high for each Sn atom, as our fit to measured intermetallics also finds, with a wide scatter. That changes its energy above the hull only where elemental Sn is a competing phase."], "structure": {"cell": {"a": 5.482, "b": 47.904, "c": 4.274}, "sites": [["Cu", "4c", 0, 0.0302, 0.25], ["Cu", "4c", 0, 0.1293, 0.25], ["Cu", "4c", 0, 0.2296, 0.25], ["Cu", "4c", 0, 0.3298, 0.25], ["Cu", "4c", 0, 0.4305, 0.25], ["Cu", "8g", 0.2368, 0.9844, 0.25], ["Cu", "8g", 0.244, 0.5843, 0.25], ["Cu", "8g", 0.2459, 0.6845, 0.25], ["Cu", "8g", 0.2465, 0.7845, 0.25], ["Cu", "8g", 0.2484, 0.8845, 0.25], ["Sn", "4c", 0, 0.534, 0.25], ["Sn", "4c", 0, 0.6344, 0.25], ["Sn", "4c", 0, 0.7344, 0.25], ["Sn", "4c", 0, 0.8343, 0.25], ["Sn", "4c", 0, 0.9336, 0.25]], "relaxed_in": "r²SCAN", "starting_structure": "a measured one from the Crystallography Open Database"}, "values": {"replaces": "Sn", "site": ["Sn", "4c", 0, 0.9336, 0.25], "heat_of_solution_from_its_element_eV": 0.09, "chemical_potential_of_the_replaced_atom_for_that_heat_from_its_element_eV": 0.0, "heat_of_solution_at_saturation_eV": 0.09, "change_of_volume_Å3_per_solute_atom": -6.4}, "ground_state": {"method": "r²SCAN", "program": "dft", "energy_above_hull_meV_per_atom": 31, "magnetic_order": "none"}, "notes_on_the_results": {"notes": ["One atom of Ge took the place of one of Sn or Cu in a supercell of 160 atoms that repeats every 10.2 Å, and the atoms were relaxed in the fixed cell. Each of 15 unlike sites was calculated.", "Its heat of solution on Sn5 is 0.09 eV, counted from Ge (space group Fd-3m). That is for the growth of the host that favours the solute most, with a chemical potential, counted from the element at 0 K, of 0.00 eV for Sn, in equilibrium with elemental Cu. It would be 0.11 eV on Sn2, 0.12 eV on Sn3, 0.13 eV on Sn4, 0.14 eV on Sn1, 1.11 eV on Cu6, 1.12 eV on Cu1, 1.15 eV on Cu9, 1.16 eV on Cu2, 1.16 eV on Cu3, 1.16 eV on Cu8, 1.18 eV on Cu4, 1.18 eV on Cu5, 1.19 eV on Cu10 and 1.21 eV on Cu7, in the growth that favours each. None of the compounds of Ge that were calculated would form first in that growth, so the heat at saturation is the same. The higher that is, the less dissolves. The host lies 31 meV per atom above its competing phases, which set the chemical potentials. Its own atoms' are on average that much higher, and one element's may be several times that, which would shift the heats.", "Relaxing moves the nearest atoms: 12 Cu by 0.08 Å inwards on average. By the cell's stress and the host's bulk modulus, each atom of Ge would shrink the crystal by 6.4 Å³, or 46% of a mean atom's volume. No moment was put on the solute."]}, "run_times": {"this_property": ["Choice of a supercell, 2 runs: 1 to 2 s each on 16 vCPUs (Intel Xeon).", "r²SCAN single point, 33 runs: from 75 s (40 atoms, 300 k-points) to 40 min (160 atoms, 75 k-points) on 16 vCPUs, summing to 6.3 h.", "r²SCAN relaxation in a fixed cell, 30 runs (160 atoms, 9 k-points): from 3.8 min (4 steps) to 7.3 min (5 steps) on 16 vCPUs (AMD EPYC), summing to 2.7 h.", "Together these used 143 vCPU-hours.", "Its runs, timed or not, include those on the perfect crystal, but not any shared ones behind its elements' energies and its competing phases."]}}